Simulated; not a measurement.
{"formula": "Ni3Al9Si", "space_group": "P6_3/mmc", "property": "optical response and colour of a metal", "method": {"name": "r²SCAN", "program": "dft", "known_error": "In our tests on 21 metals, its reflectance near 633 nm missed the measured one by 4 percentage points in the median, but by 19 to 28 in copper, TiN and AuAl₂, and in an earlier test by 38 in VN."}, "notes": ["The spectrum is that of independent particles, without local fields or spin–orbit coupling. The free electrons' damping isn't calculated, but taken as 0.1 eV. The transitions between bands are smeared by 0.1 eV, and their lifetimes, which would smooth peaks and dips, are left out.", "A reflectance is a flat surface's at normal incidence, and the colour is that of its mirror reflection in daylight. They and ε are means over polarisations. The film is free-standing and has that mean ε, and the sunlight is AM1.5G. The sphere is far smaller than the wavelength, and a value for a range is a mean over photon energy.", "The lowest plasmon is taken as the first energy at which ε₁ rises through zero with an ε₂ under 2, or under 5 if that zero is sharp. The strongest peak of energy loss can lie far higher. Over 8 eV ε₁ often grazes zero, so the plasmon can be many eV wide, and another zero could have counted. Its energy hasn't been tested against measurement."], "values": {"unscreened_plasma_energy_of_free_electrons_eV": 4.74, "least_unscreened_plasma_energy_over_polarisations_eV": 4.48, "polarisation_of_plasmon_and_onset": "none, as they are those of the mean ε", "lowest_plasmon_eV": 17.89, "interband_onset_eV": null, "reflectance_percent": {"450 nm": 71, "550 nm": 73, "633 nm": 73, "650 nm": 73}, "permittivity_at_633_nm": {"ε1": -20, "ε2": 33}, "interband_ε2": {"0.5 eV": 193, "0.75 eV": 121, "1 eV": 69, "1.25 eV": 49, "1.5 eV": 40, "2 eV": 32, "3 eV": 14, "5 eV": 8.0}, "plasmonic_quality_−ε1/ε2_at_633_nm": 0.61, "colour_CIELAB": {"L*": 89, "a*": 0, "b*": 2, "C*": 2}, "sunlight_absorbed_by_an_opaque_piece_percent": 25, "daylight_through_a_10_nm_film_percent": 13, "width_of_hyperbolic_range_eV": 0.0, "absorption_of_a_small_sphere_in_water_um2_per_um3": {"400 to 700 nm": 9.4, "700 to 1350 nm": 2.5}, "mean_interband_ε2_from_800_to_2500_nm": 86}, "structure": {"cell": {"a": 7.497, "c": 7.386}, "sites": [["Ni", "6h", 0.1207, 0.2414, 0.25], ["Al", "6h", 0.4587, 0.9174, 0.25], ["Al", "12k", 0.2038, 0.4076, 0.5633], ["Si", "2a", 0, 0, 0]], "relaxed_in": "r²SCAN", "starting_structure": "a guess, made by putting other elements into another crystal's structure, and relaxing or resizing it with learned potentials"}, "ground_state": {"method": "r²SCAN", "program": "dft", "energy_above_hull_meV_per_atom": 75, "magnetic_order": "none"}, "notes_on_the_results": {"notes": ["The free electrons' plasma energy is 4.74 eV (4.9 across c and 4.5 along c). With the transitions between bands, the lowest plasmon lies at 17.89 eV, where the mean ε₁ rises through zero and ε₂, with the free electrons' part, is 0.24.", "The mean ε₂ of the transitions between bands is already over 1 at 0.3 eV, the lowest energy that is looked at, so no onset is given. A clear window, in which it stays under 1 just above the plasmon, is looked for only where the plasmon lies under 5 eV.", "At 633 nm, depending on the polarisation, it reflects 76% across c and 67% along c, a contrast of 10 points by the unrounded values.", "The absorption of a small sphere of it in water has no strong, clear peak between 0.5 and 5 eV, but rises to 57 μm² per μm³ by 5 eV. The sphere's plasmon needs ε₁ near −3.5 and a small ε₂."]}, "run_times": {"this_property": ["r²SCAN single point with independent-particle optics (26 atoms, 6×6×6 k-mesh, 229 bands, k·p interpolation between the k-points): 38 s on 16 vCPUs (AMD EPYC)."]}}